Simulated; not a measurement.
{"material": "I4/mcm CuAl₂(110) on P4/mmm TiAl(101)", "family": "joints between two conductors", "design": {"substrate": "TiAl", "film": "CuAl2", "fit": 1}, "method": "One abrupt interface between two stoichiometric slabs in vacuum, at 0 K, with the film strained to the substrate. Indices are on the axes of each space group's standard setting. Each crystal was relaxed beforehand in r²SCAN+rVV10 in VASP. The learned potential PET-MAD ranked its faces and endings, and with D3 chose the arrangement, and but for magnetic metals and some other magnets set the film's thinning and inner displacements and each slab's far face, which DFT holds as they are. r²SCAN+rVV10 in our DFT code (PAW, 480 eV, dipole correction) relaxed up to 6 Å on each side of the interface, and the same atoms of each slab alone, for up to three pairs of endings. The values are those of the pair with the highest work of separation less the cost of its two cuts, which is the potential's less what the bare slabs gain in DFT.", "check_against_measurements": {"summary": "The works were compared with published values for 30 pairs. The 6 pairs of solid elements, whose values rest on estimated surface energies, were 0.27 J/m² off (root mean square), but the 24 of a metal on a carbide, nitride or boride, mostly measured as liquid drops and then raised by 28% (the median by which the solid metals' calculated surface energies exceed their liquids' measured surface tensions), were 1.3 J/m² too high on average, and their differences hardly beat predicting none (1.15 against 1.26 J/m²). The work functions of 41 faces, nearly all of elements, were 0.31 eV off, and 0.11 eV too low on average. Works between other compounds, and the distance, are unchecked. About a fifth of the library was added after this comparison: most of its magnets, ordered alloys and semimetals, every crystal of over 24 atoms, and those with Pr, Nd or a noble gas.", "properties": {"work of separation": {"bar": "missed, with an error in a change of 1.18 J/m², against a bar of 0.45 and 1.44 for predicting no change", "least_change_taken_as_resolved": "1.45 J/m²"}, "contact potential": {"bar": "missed, with an error in a change of 0.41 eV, against a bar of 0.30 and 0.82 for predicting no change", "least_change_taken_as_resolved": "0.45 eV"}}}, "warnings": ["Nothing tests how far the two crystals would react in time, or whether this interface could be grown. Other faces, endings or oxygen contents can give very different values."], "substrate": {"formula": "TiAl", "space_group": "P4/mmm", "lattice_lengths_A": [2.806, 2.806, 4.061], "face": "(101)", "cells_in_the_ending": 1, "outer_planes_before_relaxing": "TiAl, TiAl at 2.3 Å", "on_the_relaxed_bare_face": "each element's outermost atom lies at a depth of 0.0 Å for Al and 0.1 Å for Ti", "bare_work_function_eV": 4.4}, "film": {"formula": "CuAl2", "space_group": "I4/mcm", "lattice_lengths_A": [5.99, 5.99, 4.791], "face": "(110)", "cells_in_the_ending": 1, "outer_planes_before_relaxing": "Al, Cu₂ at 0.8 Å, Al at 1.5 Å, Al₂ at 2.9 Å", "on_the_relaxed_bare_face": "each element's outermost atom lies at a depth of 0.0 Å for Al and 0.5 Å for Cu", "note": "The lattice lengths are the unstrained crystal's, and the bare levels the strained film's.", "bare_work_function_eV": 4.47}, "fit": "2 cells of CuAl₂(110) on 3 of TiAl(101), with [1-1-1] along [10-1], in 41.6 Å² and 66 atoms; the film is strained by +2.1% and +0.2% in the plane and −0.8% along its normal", "values": {"work_of_separation_J_per_m2": 3.09, "shortest_distance_across_A": 2.58, "contact_potential_eV": 0.07}, "standard_errors": {"work_of_separation_J_per_m2": 0.03, "contact_potential_eV": 0.03, "shortest_distance_across_A": 0.04}, "definitions": {"work_of_separation_J_per_m2": "The energy to part the interface into two relaxed slabs, with the film still strained.", "shortest_distance_across_A": "The shortest distance between an atom of the substrate and one of the film.", "contact_potential_eV": "The film's work function less the substrate's, on the bare faces that join.", "standard_errors": "Rough allowances for tied endings, a field in a slab, charge in r²SCAN's bands or a semimetal's gap on the k-mesh. They aren't statistical, and leave out the method's own error."}, "search": ["the learned potential PET-MAD, with D3's dispersion, relaxed 32 placings of 2 pairs of endings, and has a work of separation of 3.36 J/m² for this one", "TiAl ends, before relaxing and in one cell of its face, in TiAl, TiAl at 2.3 Å", "CuAl₂ ends, before relaxing and in one cell of its face, in Al, Cu₂ at 0.8 Å, Al at 1.5 Å, Al₂ at 2.9 Å", "TiAl's (101) is (111) on the fcc-like axes that are often used for it"], "other_endings": ["in the same DFT with CuAl₂ ending in Al₂, Al at 1.3 Å, Cu₂ at 2.1 Å, Al at 2.9 Å, which ranks 0.07 J/m² behind: contact potential +0.14 eV and work of separation 3.02 J/m², with a bare work function of 4.54 eV for CuAl₂ and Al–Ti nearest across (its joined cell's furthest atom, of Al, moved 0.70 Å)", "another pair of endings ties with the first, in this ranking or in the potential's alone, so its values could have come first"], "bonding": "shortest distance across 2.58 Å (Al–Al, the film's atom first); contacts within 1.17 times their covalent radii and 0.7 Å of both atoms' shortest: Al–Al 4.8 per nm² at 2.58–2.61 Å, Cu–Al 9.6 per nm² at 2.64–2.68 Å, Al–Ti 12.0 per nm² at 2.65–2.97 Å, Cu–Ti 19.3 per nm² at 2.76–3.10 Å", "structure": {"cell_A": [[0.0, 4.936, 0.0], [-8.419, 0.0, 0.0], [0.0, 0.0, 35.84]], "symbols": "Ti Al Ti Al Ti Al Ti Al Ti Al Ti Al Ti Al Ti Al Ti Al Ti Al Ti Al Ti Al Ti Al Ti Al Ti Al Al Al Al Cu Cu Al Al Al Al Cu Cu Al Al Al Al Cu Cu Al Al Al Al Cu Cu Al Al Al Al Cu Cu Al Al Al Al Cu Cu Al", "substrate_atoms": 30, "positions_from_the_learned_potential_A": [[-5.61, 3.51, 7.03], [-4.21, 1.05, 6.91], [-5.61, 0.16, 9.31], [-4.21, 2.63, 9.28], [-5.61, 1.75, 11.6], [-4.21, 4.21, 11.6], [-5.62, 3.28, 13.89], [-4.17, 0.86, 13.89], [-5.63, 4.94, 16.01], [-4.19, 2.4, 16.14], [-2.81, 3.51, 7.03], [-1.4, 1.05, 6.91], [-2.81, 0.16, 9.31], [-1.4, 2.63, 9.28], [-2.81, 1.75, 11.6], [-1.4, 4.21, 11.6], [-2.81, 3.38, 13.92], [-1.45, 0.86, 13.89], [-2.81, 4.89, 16.53], [-1.42, 2.47, 16.12], [-0.0, 3.51, 7.03], [-7.02, 1.05, 6.91], [-0.0, 0.16, 9.31], [-7.01, 2.63, 9.28], [0.0, 1.75, 11.6], [-7.02, 4.21, 11.6], [-8.41, 3.28, 13.89], [-7.01, 0.85, 13.84], [-8.4, 4.91, 16.01], [-7.02, 2.44, 16.37], [-5.58, 4.88, 28.93], [-4.23, 2.48, 28.93], [-2.81, 4.92, 27.61], [-7.01, 4.92, 26.82], [-4.91, 1.22, 26.82], [-4.91, 3.68, 26.13], [-3.46, 1.17, 24.74], [-2.14, 3.73, 24.74], [-4.9, 3.68, 23.41], [-4.91, 1.22, 22.66], [-7.01, 4.92, 22.66], [-2.8, 4.91, 22.02], [-5.6, 4.93, 20.57], [-4.22, 2.46, 20.57], [-2.8, 4.94, 19.4], [-2.8, 2.45, 18.37], [-0.71, 3.67, 18.39], [-4.88, 3.73, 18.26], [-1.37, 2.41, 28.93], [-0.02, 0.01, 28.93], [-7.01, 2.45, 27.61], [-2.8, 2.45, 26.82], [-0.7, 3.69, 26.82], [-0.7, 1.22, 26.13], [-7.67, 3.64, 24.74], [-6.35, 1.26, 24.74], [-0.69, 1.21, 23.41], [-0.69, 3.68, 22.66], [-2.8, 2.45, 22.64], [-7.01, 2.45, 22.0], [-1.37, 2.44, 20.56], [-0.01, 4.92, 20.57], [-7.02, 2.45, 19.36], [-7.01, 4.91, 18.4], [-4.91, 1.25, 18.37], [-0.71, 1.18, 18.23]], "relaxed_positions_A": [[-5.61, 3.51, 7.03], [-4.21, 1.05, 6.91], [-5.61, 0.16, 9.31], [-4.21, 2.63, 9.28], [-5.61, 1.75, 11.6], [-4.21, 4.21, 11.6], [-5.61, 3.25, 13.91], [-4.17, 0.87, 13.9], [-5.61, 4.95, 16.02], [-4.19, 2.42, 16.15], [-2.81, 3.51, 7.03], [-1.4, 1.05, 6.91], [-2.81, 0.16, 9.31], [-1.4, 2.63, 9.28], [-2.81, 1.75, 11.6], [-1.4, 4.21, 11.6], [-2.8, 3.4, 13.93], [-1.45, 0.87, 13.9], [-2.81, 4.92, 16.56], [-1.42, 2.49, 16.14], [-0.0, 3.51, 7.03], [-7.02, 1.05, 6.91], [-0.0, 0.16, 9.31], [-7.01, 2.63, 9.28], [0.0, 1.75, 11.6], [-7.02, 4.21, 11.6], [-8.41, 3.26, 13.9], [-7.02, 0.83, 13.84], [-8.43, 4.92, 16.01], [-7.02, 2.46, 16.39], [-5.58, 4.9, 29.07], [-4.24, 2.5, 29.07], [-2.81, 4.94, 27.75], [-7.02, 4.94, 26.96], [-4.91, 1.24, 26.96], [-4.91, 3.7, 26.27], [-3.46, 1.19, 24.88], [-2.15, 3.75, 24.88], [-4.91, 3.7, 23.55], [-4.9, 1.24, 22.76], [-7.01, 4.94, 22.77], [-2.8, 4.94, 22.1], [-5.61, 4.96, 20.65], [-4.22, 2.48, 20.63], [-2.79, 4.94, 19.45], [-2.8, 2.46, 18.41], [-0.7, 3.69, 18.42], [-4.89, 3.74, 18.29], [-1.37, 2.43, 29.07], [-0.03, 0.03, 29.07], [-7.02, 2.47, 27.75], [-2.81, 2.47, 26.96], [-0.7, 3.71, 26.96], [-0.7, 1.24, 26.27], [-7.67, 3.66, 24.88], [-6.36, 1.28, 24.88], [-0.7, 1.23, 23.55], [-0.7, 3.7, 22.77], [-2.8, 2.47, 22.75], [-7.01, 2.47, 22.12], [-1.38, 2.46, 20.63], [-0.01, 4.93, 20.65], [-7.01, 2.47, 19.44], [-7.01, 4.93, 18.4], [-4.91, 1.26, 18.4], [-0.7, 1.2, 18.26]], "largest_force_eV_per_A": 0.017}, "run_times": ["structure search with the learned potential PET-MAD and D3 (66 atoms): 134 s on 16 vCPUs (AMD EPYC).", "r²SCAN+rVV10 relaxation of a slab in our DFT code, 5 runs (30 to 66 atoms): 32 to 120 s each on 16 vCPUs (AMD EPYC, Intel Xeon).", "r²SCAN+rVV10 single point of a slab in our DFT code, 5 runs (30 to 66 atoms): 46 to 147 s each on 16 vCPUs (Intel Xeon)."]}